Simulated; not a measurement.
{"formula": "NaNbS2", "space_group": "P6_3/mmc", "property": "Seebeck coefficient against doping and temperature", "of": {"carriers": "holes"}, "method": {"name": "Boltzmann equation at a constant relaxation time, on HSE06's bands with spin–orbit coupling, as our own script fitted them to its levels and r²SCAN's", "program": "The DFT code and BoltzTraP2 26.3.1", "known_error": "In our tests on 16 doped crystals with gaps under 1 eV in r²SCAN, it missed 66 measured coefficients by 20 μV/K in the median, and nine in ten by under 70. Our checks add no k-points between the lines that a note describes, so a value can occasionally be off by several times what they show, above all where many bands cross near an edge, as in a supercell."}, "notes": ["Each mass is that of one parabolic band with as many holes and the same conductivity or Seebeck coefficient. Those are of the holes alone, and count the undoped crystal's own among them.", "The values without an axis are for grains of all orientations side by side.", "While one sign of carrier conducts, the coefficient depends on how the relaxation time changes with energy, and not on its length. The second set of values has scattering in proportion to the density of states, which in doped crystals missed measurements by more, nearly always falling short, and sometimes had the wrong sign.", "Doping only moves the Fermi level in the static crystal's bands, which is crude at 10²¹ per cm³. Phonon drag and polarons are left out, and whether the crystal can be so doped or so heated isn't calculated."], "caution": "Some of these results are doubtful; see the notes after them.", "structure": {"cell": {"a": 3.416, "c": 14.148}, "sites": [["Na", "2a", 0, 0, 0], ["Nb", "2b", 0, 0, 0.25], ["S", "4f", "1/3", "2/3", 0.1402]], "relaxed_in": "r²SCAN", "starting_structure": "a measured one from the Crystallography Open Database"}, "values": {"net_doping_per_cm3": [1e+18, 1e+19, 1e+20, 1e+21], "seebeck_coefficient_microvolt_per_K": {"300 K": [430, 238, null, 43], "600 K": [530, 334, 162, 80], "900 K": [578, 410, 229, 109]}, "seebeck_coefficient_with_scattering_by_density_of_states_microvolt_per_K": {"300 K": [384, 194, null, 5], "600 K": [470, 274, null, null], "900 K": [516, 325, null, null]}, "seebeck_coefficient_by_axis_microvolt_per_K": {"a": {"300 K": [431, 238, 85, 50], "600 K": [536, 341, 171, 91], "900 K": [598, 426, 247, 122]}, "c": {"300 K": [null, null, null, null], "600 K": [522, null, null, null], "900 K": [null, null, null, null]}}, "conductivity_over_relaxation_time_1e18_per_ohm_m_s": {"300 K": [0.045, 0.45, 4.3, 37], "600 K": [0.044, 0.43, 4.2, 37], "900 K": [0.043, 0.41, 4.0, 35]}, "conductivity_over_relaxation_time_by_axis_1e18_per_ohm_m_s": {"a": {"300 K": [0.039, 0.39, 3.8, 43], "600 K": [0.039, 0.38, 3.8, 42], "900 K": [0.04, 0.39, 3.9, 40]}, "c": {"300 K": [null, null, 5.4, null], "600 K": [0.054, 0.53, null, null], "900 K": [null, null, null, null]}}, "undoped_seebeck_coefficient_microvolt_per_K": {"600 K": -81, "900 K": null}, "undoped_seebeck_coefficient_with_scattering_by_density_of_states_microvolt_per_K": {"600 K": 707, "900 K": 466}, "undoped_seebeck_coefficient_by_axis_microvolt_per_K": {"a": {"600 K": 1, "900 K": 27}, "c": {"600 K": null, "900 K": null}}, "undoped_conductivity_over_relaxation_time_1e18_per_ohm_m_s": {"600 K": 0.00016, "900 K": 0.011}, "undoped_conductivity_over_relaxation_time_by_axis_1e18_per_ohm_m_s": {"a": {"600 K": 0.00013, "900 K": 0.0092}, "c": {"600 K": 0.00021, "900 K": 0.014}}, "undoped_carriers_of_each_sign_per_cm3": {"600 K": 1800000000000000.0, "900 K": 1.3e+17}, "fermi_level_below_the_valence_band_top_eV": {"300 K": [-0.06, 0.0, 0.12, 0.4], "600 K": [-0.18, -0.06, 0.1, 0.39], "900 K": [-0.33, -0.15, 0.05, 0.36]}, "conductivity_mass_in_electron_masses": {"300 K": [0.62, 0.62, 0.65, 0.76], "600 K": [0.65, 0.65, 0.67, 0.77], "900 K": [0.68, 0.68, 0.7, 0.79]}, "seebeck_mass_in_electron_masses": {"300 K": [0.61, 0.61, null, 1.4], "600 K": [0.66, 0.67, 0.74, 1.4], "900 K": [0.8, 0.81, 0.88, 1.3]}, "highest_power_factor_over_relaxation_time_1e10_W_per_m_K2_s": {"300 K": null, "600 K": 23, "900 K": 42}, "doping_at_that_power_factor_per_cm3": {"300 K": null, "600 K": 1e+21, "900 K": 1e+21}, "seebeck_coefficient_at_that_power_factor_microvolt_per_K": {"300 K": null, "600 K": 80, "900 K": 109}, "with_a_coefficient_of_at_least_100_microvolt_per_K": {"highest_power_factor_over_relaxation_time_1e10_W_per_m_K2_s": {"300 K": null, "600 K": null}, "doping_at_that_power_factor_per_cm3": {"300 K": null, "600 K": null}, "seebeck_coefficient_at_that_power_factor_microvolt_per_K": {"300 K": null, "600 K": null}}, "gap_of_these_bands_eV": 1.12}, "ground_state": {"method": "r²SCAN", "program": "dft", "energy_above_hull_meV_per_atom": 0, "magnetic_order": "none"}, "notes_on_the_results": {"notes": ["The bands are r²SCAN's, corrected by a fit to HSE06's own levels at 44 k-points. Near the edges the fit misses a point that is left out of it by about 2 meV, on average.", "The bands have a gap of 1.12 eV.", "The sums count the calculated bands' states within 1.2 eV of the band edges, with BoltzTraP2's limit on the Fermi function's argument (fd._FD_XMAX) set to 60. For the second set, our script finds the mean squared velocity at each energy in bins of 0.005 meV, on up to eight randomly shifted k-meshes.", "BoltzTraP2 interpolated the bands from 281 k-points that symmetry leaves distinct, and misses further points near the edges by about 1 meV. The crystal's lattice planes lie up to 14.1 Å apart, so each k-point near a band edge was put on a line of 12 across the zone, at right angles to those planes. As a check, the sums were repeated with lines of half as many, and with a Fourier series that is smoother from one line to the next, each time with other random shifts. That changes the given tables of Seebeck coefficients and conductivities by 5% or less, with a coefficient's size taken as at least 86 μV/K and at most 500. Any that it changes by over 5%, or doesn't give, is null, as is an axis's coefficient wherever its conductivity is. So is any mass or power factor that rests on one, or itself changes by over 10%, or whose best doping isn't settled.", "The undoped crystal's own electrons and holes change the coefficient by 10 μV/K or more up to 10¹⁸ per cm³ at 900 K, and the second set's often at heavier doping and lower temperature too. Those values hang on the gap, and on giving electrons and holes the same relaxation time.", "The undoped values hang on the gap, and the coefficient above all on the assumption that electrons and holes have the same relaxation time. At 600 K the two sets disagree even in its sign, so the bands alone don't settle it. At 600 K they hold only for a perfect crystal, since a real one's defects can outnumber so few carriers. At 300 K so few carriers cross the gap that they aren't given.", "The highest power factor is sought among the dopings of 10¹⁷ to 10²¹ per cm³ that give the coefficient the carriers' own sign, and leave the Fermi level within 0.5 eV of the gap. At 600 and 900 K it is still rising at one of those limits. At 600 K its coefficient is under 100 μV/K in size, so the carriers' own conduction of heat would leave a poor thermoelectric.", "The remaining notes are on the crystal's structure and ground state.", "At its size, the gap in r²SCAN is typically 20 to 40% too narrow, by our tests, and can be under half the real one."]}, "run_times": {"this_property": ["r²SCAN+SOC single point with band energies, 3 runs (8 atoms, 162 k-points): from 6 s (bands at 18 k-points) to 12 s (bands at 104 k-points) on 16 vCPUs (AMD EPYC), summing to 27 s.", "r²SCAN+SOC single point with band energies, 2 runs (8 atoms, 162 k-points): 10 s (bands at 4 k-points) and 15 s (bands at 14 k-points) on 4 vCPUs (AMD EPYC).", "Gaussian-process model of a hybrid's correction to the bands, 3 runs: 1 to 2 s each on 4 vCPUs (AMD EPYC), summing to 4 s.", "HSE06+SOC single point with band energies, 2 runs (8 atoms, 72 k-points, light settings): 58 s (bands at 12 k-points) and 75 s (bands at 18 k-points) on 16 vCPUs (AMD EPYC).", "r²SCAN+SOC single point with band energies (8 atoms, 162 k-points, bands at 173 k-points): 46 s on 16 vCPUs (Intel Xeon).", "BoltzTraP2, band interpolation and Boltzmann transport, 3 runs (8 atoms, 8 bands): from 31 s (281 irreducible k-points) to 34 s (194 irreducible k-points) on 4 vCPUs (AMD EPYC), summing to 98 s.", "Together these used 63 vCPU-minutes."]}}